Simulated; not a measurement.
{"formula": "Co2TiAl", "space_group": "Fm-3m", "property": "magnetocrystalline anisotropy and orbital moments", "method": {"name": "r²SCAN with spin–orbit coupling, in the projected form, by second variation, summed by tetrahedra", "program": "dft", "known_error": "On 20 ferromagnetic metals in our tests, given their measured structures and orders, it had the measured easy direction for 16 and the anisotropy constant within a factor of two for 10, but another order can reverse its sign. r²SCAN has no unique form for spins that can tilt. On 60 random magnets with small cells, in the DFT code but with smearing, older PAW data and coarser k-meshes, the spin–orbit part in its multicollinear form, which we trust less, differed from the projected form's by a median of 21%, and had the other sign for 6. In the projected form, second variation came within 10% of self-consistent runs for 56 of the 58 of those that had both."}, "notes": ["The anisotropy is for 0 K, and includes the dipolar energy. We haven't tested the orbital moments against measurements.", "The remaining notes are on the crystal's structure and ground state.", "r²SCAN can give a metal moments that are too large, or that the real one lacks, and can choose the wrong order."], "caution": "The crystal's structure or ground state is in some doubt; see the notes after the results.", "values": {"anisotropy_constant_MJ_per_m3": -0.58, "anisotropy_energy_meV_per_magnetic_atom": -0.089, "easy_plane_at_right_angles_to": "c", "direction_is_clear_of_the_k_point_error": true, "orbital_moments_μB": {"spins along c": {"Co": 0.035}, "spins along a": {"Co": 0.037}}}, "structure": {"cell": {"a": 5.821}, "sites": [["Co", "8c", 0.25, 0.25, 0.25], ["Ti", "4a", 0, 0, 0], ["Al", "4b", 0.5, 0.5, 0.5]], "relaxed_in": "r²SCAN", "starting_structure": "a calculated one from the Materials Project"}, "ground_state": {"method": "r²SCAN", "program": "dft", "energy_above_hull_meV_per_atom": 0, "magnetic_order": "antiferromagnetic"}, "notes_on_the_results": {"notes": ["In the calculated order, spins are opposed in 1/3 of the Co–Co pairs at 2.91 Å and in 2/3 at 4.12 Å. The real crystal's pattern can be another.", "Spin–orbit coupling is added to the collinear state by second variation. In r²SCAN the spin moments within atomic spheres are Co ±1.13 μB.", "The spins lie in the plane at right angles to c. Along c they cost 0.089 meV per magnetic atom more, so K = −0.58 MJ/m³, to within about 0.03 from the k-points and how they are summed. The order has less symmetry than the crystal, and this is for the domain whose spins are reversed by the shortest step along [011] and kept by that along [110].", "In meV per magnetic atom, the energy along a less that along c is made of −0.074 from spin–orbit coupling in second variation with smearing, +0.000 from removing the smearing and −0.015 from the dipolar fields between the atoms (without a sample's shape). Half the change in each element's spin–orbit energy is Co −0.070, Ti −0.004, Al +0.001. That splits what two elements cause together equally between them, and would add up to the first part if second order were exact.", "Orbital moments are means over a site's atoms, projected on orthogonalised (Löwdin) atomic orbitals, in second variation, and positive where parallel to the atom's spin.", "The dipolar part is summed over the spin density of the run without spin–orbit coupling. It leaves out each atom's field on itself, taking an atom to be all the points that lie nearest to it. With touching spheres as the atoms, it would be −0.014 meV per magnetic atom, in place of −0.015.", "In its projected form, r²SCAN sees the spin density only along the direction that is being tested, so a tilt of the spins away from that direction has no exchange field.", "The finest k-mesh has 4,536 points. The directions' energies are summed on it by tetrahedra, which have no smearing but converge more slowly with the k-mesh. The density, the spin and orbital moments and the elements' shares have a Gaussian smearing of 0.1 eV. The PAW data and the cutoff, of 561 eV, are the defaults of the DFT code.", "The remaining notes are on the crystal's structure and ground state.", "In its magnetic order, a distortion strains the crystal by up to 2.2%, which is averaged out in the structure that is given."]}, "run_times": {"this_property": ["r²SCAN single point (8 atoms, 567 k-points, spin-polarised): 19 s on 4 vCPUs (Intel Xeon).", "NumPy and SciPy, dipolar sum over the spin density: 4 s on 4 vCPUs (Intel Xeon).", "r²SCAN single point with force-theorem magnetic anisotropy, continued from the converged state (8 atoms, 567 k-points, 4,536-point k-mesh for the non-self-consistent bands, spin-polarised): 3.4 min on 4 vCPUs (Intel Xeon).", "Together these used 15 vCPU-minutes."]}}